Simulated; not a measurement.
{"formula": "Rb5Li6B11O22", "space_group": "C2", "property": "the gap and the moments in a hybrid functional", "method": {"name": "a hybrid functional, starting from the crystal as relaxed in r²SCAN", "program": "dft", "settings": {"hybrid": "r2SCAN0"}, "run_in": "r²SCAN0", "as_run": ["The DFT code calculated the crystal as relaxed in r²SCAN, with no atom moved, in r²SCAN0, which has 25% exact exchange at every range, with the rest of exchange and correlation from r²SCAN."], "in_general": "Bands and any moments are made self-consistent in the hybrid from the ground state's magnetic order, with atoms held and without spin–orbit coupling. The less a crystal screens, the more exact exchange it needs. In our tests against 125 nonmagnetic solids' measured gaps, HSE06 was mostly nearer where PBE0 gave under 5 eV, which averaged 0.5 too wide. PBE0 was nearer above. Beyond 6.5 eV both fell short. The DFT code gives the levels and the moments, and our own scripts find the band edges among them."}, "notes": ["The DFT code calculated the crystal as relaxed in r²SCAN, with no atom moved, in r²SCAN0, which has 25% exact exchange at every range, with the rest of exchange and correlation from r²SCAN."], "values": {"band_gap_by_r²SCAN0_in_eV": 7.12}, "structure": {"cell": {"a": 11.636, "b": 7.111, "c": 13.756, "beta": 106.98}, "sites": [["Rb", "2a", 0, 0, 0], ["Rb", "4c", 0.1795, 0.145, 0.7873], ["Rb", "4c", 0.2019, 0.3383, 0.4112], ["Li", "4c", 0.0805, 0.5249, 0.5946], ["Li", "4c", 0.2084, 0.3115, 0.046], ["Li", "4c", 0.2254, 0.6758, 0.7678], ["B", "2b", 0, 0.1488, 0.5], ["B", "4c", 0.0053, 0.8547, 0.4093], ["B", "4c", 0.0127, 0.7161, 0.7654], ["B", "4c", 0.0485, 0.4173, 0.164], ["B", "4c", 0.1457, 0.5602, 0.9257], ["B", "4c", 0.1572, 0.9091, 0.3162], ["O", "2b", 0, 0.3376, 0.5], ["O", "2b", 0, 0.7477, 0.5], ["O", "4c", 0.0462, 0.0453, 0.5892], ["O", "4c", 0.0517, 0.5333, 0.2454], ["O", "4c", 0.0629, 0.4119, 0.9144], ["O", "4c", 0.0633, 0.75, 0.6813], ["O", "4c", 0.07, 0.8637, 0.2253], ["O", "4c", 0.1181, 0.7105, 0.8587], ["O", "4c", 0.1305, 0.8771, 0.4067], ["O", "4c", 0.1408, 0.3125, 0.1587], ["O", "4c", 0.2362, 0.4805, 0.6831], ["O", "4c", 0.2504, 0.0558, 0.0012]], "relaxed_in": "r²SCAN", "starting_structure": "a measured one from the Crystallography Open Database"}, "notes_on_the_results": {"notes": ["Band gap (r²SCAN0): 7.12 eV, indirect, from a point near k = (0, 0.67, 0) to Γ. The least direct gap is 7.27 eV, at Γ. r²SCAN's own gap is 4.99 eV, and its least direct gap is 5.13 eV. Here k is in the reciprocal axes of the conventional cell."]}, "run_times": {"this_calculation": ["r²SCAN0 single point with band energies (44 atoms, 15 k-points, bands at 6 k-points): 84 s on 16 vCPUs (AMD EPYC)."]}}